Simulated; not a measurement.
{"formula": "Nd2Zr2O7", "space_group": "Fd-3m", "property": "the optical frequencies, with the atoms that move in each", "method": {"name": "lattice dynamics at Γ, starting from the crystal as relaxed in revPBE", "program": "our DFT code", "run_in": "revPBE", "as_run": ["Our DFT code calculated the vibrations at Γ by perturbation theory in revPBE, for the relaxed crystal."], "in_general": "The harmonic frequencies at the zone centre of the primitive cell are calculated in the ground state's own method and magnetic order, for a metal or an insulator. They leave out the longitudinal shift, anharmonicity and the rest of the zone, so they can't show that a crystal is stable. Against 15 or more crystals' measurements, r²SCAN's and HSE06's highest frequency was typically 2 or 3% off, more if soft. Our DFT code gives the force constants, or VASP the forces on displaced atoms, from which our own scripts take them. The scripts impose the crystal's symmetry and the acoustic sum rule, and find the modes.", "caveats": ["Our PAW files hold the 4f electrons of Nd in the core, as those of a trivalent ion, so its 4f moments and levels are left out unless a method treats that shell by name."]}, "notes": ["Our DFT code calculated the vibrations at Γ by perturbation theory in revPBE, for the relaxed crystal."], "caution": "Some of these results are doubtful; see the notes after them.", "structure": {"origin_choice": 2, "cell": {"a": 10.824}, "sites": [["Nd", "16c", 0, 0, 0], ["Zr", "16d", 0.5, 0.5, 0.5], ["O", "8a", 0.125, 0.125, 0.125], ["O", "48f", 0.4164, 0.125, 0.125]], "relaxed_in": "revPBE", "starting_structure": "a measured one from the Crystallography Open Database"}, "values": {"lowest_optical_vibration_at_Γ_in_cm⁻¹": -18, "highest_vibration_at_Γ_without_the_longitudinal_shift_in_cm⁻¹": 714}, "notes_on_the_results": {"notes": ["Optical vibrations at Γ in cm⁻¹, each with the element that has the largest share of its kinetic energy: 18i (×3, 99% Nd), 57 (×2, 90% Nd), 70 (×3, 53% Nd), 111 (×3, 66% Nd), 115 (×3, 96% Zr), 119 (×2, 60% O), 173 (×3, 48% O), 195 (×3, 85% O), 218 (67% Nd), 230 (×3, 100% O), 265 (×3, 97% O), 276 (82% Zr), 282 (×3, 100% O), 297 (×3, 55% Zr), 299 (×2, 100% O), 340 (80% O), 354 (×3, 93% O), 362 (×2, 61% Zr), 386 (×3, 100% O), 464 (100% O), 465 (×3, 89% O), 503 (×3, 100% O), 521 (×3, 100% O), 526 (×3, 99% O), 714 (×3, 100% O). In a polar crystal these are the transverse frequencies.", "The lowest frequency is too near zero to tell whether the crystal would distort, since for such a vibration a real one under 20 cm⁻¹ can't be told from an imaginary one.", "With an imaginary vibration, no element's frequency in step with its copies is given, nor the root mean square of all."], "on_the_method": {"caveats": ["The lowest frequency is too near zero to tell whether the crystal would distort, since for such a vibration a real one under 20 cm⁻¹ can't be told from an imaginary one."]}}, "run_times": {"this_calculation": ["Our DFT code, revPBE DFPT Γ-point phonons with their ground state (22 atoms, 3×3×3 k-mesh): 44 s on 16 vCPUs (Intel Xeon)."]}}